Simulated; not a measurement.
{"formula": "Sr3Zn2Sb4", "space_group": "C2/m", "property": "optical response and colour of a metal", "method": {"name": "r²SCAN+rVV10", "program": "dft", "known_error": "In our tests on 21 metals, its reflectance near 633 nm missed the measured one by 4 percentage points in the median, but by 19 to 28 in copper, TiN and AuAl₂, and in an earlier test by 38 in VN."}, "notes": ["The spectrum is that of independent particles, without local fields or spin–orbit coupling. The free electrons' damping isn't calculated, but taken as 0.1 eV. The transitions between bands are smeared by 0.1 eV, and their lifetimes, which would smooth peaks and dips, are left out.", "A reflectance is a flat surface's at normal incidence, and the colour is that of its mirror reflection in daylight. They and ε are means over polarisations. The film is free-standing and has that mean ε, and the sunlight is AM1.5G. The sphere is far smaller than the wavelength, and a value for a range is a mean over photon energy."], "caution": "Some of these results are doubtful; see the notes after them.", "structure": {"cell": {"a": 17.047, "b": 4.591, "c": 7.381, "beta": 112.67}, "sites": [["Sr", "2a", 0, 0, 0], ["Sr", "4i", 0.1418, 0, 0.5921], ["Zn", "4i", 0.3292, 0, 0.0298], ["Sb", "4i", 0.2071, 0, 0.1939], ["Sb", "4i", 0.4944, 0, 0.3046]], "relaxed_in": "r²SCAN+rVV10", "starting_structure": "a calculated one, made by putting other elements into a structure from the Materials Project or the Crystallography Open Database and relaxing it with the learned potential PET-OMat"}, "values": {"unscreened_plasma_energy_of_free_electrons_eV": null, "polarisation_of_plasmon_and_onset": "none, as they are those of the mean ε", "lowest_plasmon_eV": null, "interband_onset_eV": null, "reflectance_percent": {"450 nm": 45, "550 nm": 43, "633 nm": 39, "650 nm": 38}, "permittivity_at_633_nm": {"ε1": 18, "ε2": 5.0}, "interband_ε2": {"0.5 eV": 2.1, "0.75 eV": 1.6, "1 eV": 2.1, "1.25 eV": 2.5, "1.5 eV": 2.7, "2 eV": 5.7, "3 eV": 16, "5 eV": 7.4}, "colour_CIELAB": {"L*": 71, "a*": -2, "b*": -3, "C*": 4}, "sunlight_absorbed_by_an_opaque_piece_percent": 64, "daylight_through_a_10_nm_film_percent": 32, "width_of_hyperbolic_range_eV": 0.21, "absorption_of_a_small_sphere_in_water_um2_per_um3": {"400 to 700 nm": 6.9, "700 to 1350 nm": 1.5}, "mean_interband_ε2_from_800_to_2500_nm": 2.2}, "ground_state": {"method": "r²SCAN+rVV10", "program": "dft", "energy_above_hull_meV_per_atom": 10, "magnetic_order": "none"}, "notes_on_the_results": {"notes": ["In this method it is a semimetal, whose few free carriers depend on how the Fermi level is smeared. Their plasma energy comes out about 1.4 eV (1.8 along c, 1.5 along b and 0.4 perpendicular to the bc plane), which is too rough to count as a value, and the plasmon gets none either.", "Up to 8 eV, the mean ε₂ of the transitions between bands has a local peak of 17 at 3.5 eV. It is already over 1 at 0.3 eV, the lowest energy that is looked at, so no onset is given.", "At 633 nm, depending on the polarisation, the reflectance runs from 37 to 42%, a contrast of 5 points.", "Between 0.5 and 5 eV, a small sphere of it in water absorbs with its most prominent peak at 0.52 eV, where its cross-section for each volume is 7.7 μm² per μm³ and ε is −4.3 + 4.5i for the polarisation that absorbs most. By 5 eV that cross-section has risen further, to 71. The sphere's plasmon needs ε₁ near −3.5 and a small ε₂.", "From 0.3 eV, the lowest energy that is looked at, to 0.51 eV the crystal is hyperbolic: ε₁ is negative for one polarisation and positive for another, and in both larger in size than ε₂. The loss matters least at 0.36 eV, where ε is −23 + 13i along c and 12 + 1.8i perpendicular to the bc plane. Its upper end is set by the negative ε₁, and just beyond it ε is −4.3 + 4.5i along c."]}, "run_times": {"this_property": ["r²SCAN+rVV10 single point with independent-particle optics (9 atoms, 240 k-points, 60-point k-mesh for the optics, 146 bands, k·p interpolation between the k-points): 31 s on 16 vCPUs (AMD EPYC)."]}}